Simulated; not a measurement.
{"formula": "Cs2NaCrF6", "space_group": "R-3m", "property": "lattice thermal conductivity", "of": {"temperature_K": 300}, "method": {"name": "the phonons' Boltzmann equation with three-phonon, four-phonon and isotope scattering but none by spins, and wave-like tunnelling between branches, on forces from r²SCAN+U", "program": "The DFT code, phono3py 4.13 and FourPhonon 1.3, with our own scripts for the force constants", "known_error": "In our test of r²SCAN near 300 K on 7 crystals with such strongly damped phonons, it was typically a factor of 1.4 from the measured value, and mostly too low. None of those was a metal or a magnet, or held hydrogen."}, "notes": ["The conductivity is a mean over directions, for the perfect lattice as it is at 0 K, whether or not that survives to this temperature.", "The force constants were fitted to the forces in 70 randomly displaced supercells, with Born charges found by perturbation theory with PBEsol+U, on the crystal as relaxed in that, with a U of 2.8 eV on Cr.", "The forces are those of the ferromagnetic state that was calculated, at 0 K. Heat that the spins carry is left out, and so is their scattering of phonons. That scattering would lower the lattice's part, above all where the spins are disordered. In our test at 300 K, MnF₂, MnO and MnTe, and NiO and Fe₂O₃ with a U, came out at 0.7 to 1.4 times their measured conductivities, but Cr₂O₃ at 3.4 times.", "The strongest bonds set the cubic forces' share, which says little of a loosely held atom.", "The carriers' medians are weighted by the heat that each mode carries, and that of the free path needn't be the product of the other two. These medians follow whichever modes still carry the heat, so more scattering can raise them.", "Branches are counted from the lowest at each wavevector.", "The phonons' mesh has 441 wavevectors, and a listed mode's share of the heat is that of all its equivalent wavevectors together. The modes nearest Γ also stand for the longer waves that the mesh misses, so their shares, and those of the lowest frequencies, depend on the mesh.", "Tunnelling between branches is in the conductivity, and is left out of the shares of the heat and of the medians.", "An element's sites are numbered in the order in which the structure lists them.", "The heat capacity and the diffusivity too are the vibrations' alone.", "Wavevectors q are in the reciprocal axes of the conventional cell.", "The remaining notes are on the crystal's structure and ground state.", "In our tests on five chlorides and bromides, the gap in r²SCAN with a U was up to 1.5 eV too narrow. We have tested no fluoride, whose gap may be several eV too narrow.", "r²SCAN+U can choose the wrong magnetic order, or give one to a crystal that really has none."], "caution": "Some of these results are doubtful; see the notes after them.", "values": {"conductivity_W_per_m_K": 1.3, "conductivity_by_axis_W_per_m_K": {"a": 1.3, "b": 1.3, "c": 1.1}, "isotopically_pure_conductivity_W_per_m_K": 1.3, "conductivity_in_100_nm_grains_W_per_m_K": 1.0, "conductivity_by_axis_within_one_100_nm_grain_W_per_m_K": {"a": 1.1, "b": 1.1, "c": 0.93}, "frequency_below_which_heat_is_carried_in_100_nm_grains_cm-1": {"50%": 38, "90%": 104}, "percent_of_heat_by_the_lowest_three_branches_in_100_nm_grains": 71, "lattice_thermal_diffusivity_mm2_per_s": 0.59, "isochoric_heat_capacity_MJ_per_m3_K": 2.15, "heat_carriers": {"median_free_path_nm": 21, "median_speed_km_per_s": 2.0, "median_lifetime_ps": 9.5, "percent_of_heat_capacity_that_carries_half_the_heat": 0.57}, "frequency_below_which_heat_is_carried_cm-1": {"50%": 35, "90%": 86}, "percent_of_heat_by_frequency_cm-1": {"0 to 25": 25, "25 to 50": 51, "50 to 75": 11, "75 to 100": 4, "100 to 125": 2, "125 to 150": 1, "150 to 175": 0, "175 to 200": 0, "200 to 225": 1, "over 225": 5}, "percent_of_heat_by_branch": {"1": 24, "2": 25, "3": 27, "4": 3, "5": 3, "6": 1, "7 to 60": 17}, "modes_that_carry_the_most_heat": [{"branch": 3, "at": "q = (1/7, 0, 0)", "equivalent_wavevectors": 6, "frequency_cm-1": 33, "speed_km_per_s": 3.6, "lifetime_ps": 17, "percent_of_heat": 7.4}, {"branch": 3, "at": "q = (1/7, 0, 1/3)", "equivalent_wavevectors": 6, "frequency_cm-1": 35, "speed_km_per_s": 3.4, "lifetime_ps": 12, "percent_of_heat": 4.1}, {"branch": 3, "at": "q = (0, 1/7, 1/3)", "equivalent_wavevectors": 6, "frequency_cm-1": 37, "speed_km_per_s": 3.6, "lifetime_ps": 11, "percent_of_heat": 4.0}, {"branch": 3, "at": "q = (0, 0, 1/3)", "equivalent_wavevectors": 2, "frequency_cm-1": 14, "speed_km_per_s": 3.9, "lifetime_ps": 68, "percent_of_heat": 3.9}, {"branch": 1, "at": "q = (1/7, 0, 0)", "equivalent_wavevectors": 6, "frequency_cm-1": 18, "speed_km_per_s": 2.0, "lifetime_ps": 22, "percent_of_heat": 3.1}, {"branch": 1, "at": "q = (1/7, 0, 1/3)", "equivalent_wavevectors": 6, "frequency_cm-1": 21, "speed_km_per_s": 2.1, "lifetime_ps": 20, "percent_of_heat": 2.7}, {"branch": 2, "at": "q = (1/7, 0, 0)", "equivalent_wavevectors": 6, "frequency_cm-1": 19, "speed_km_per_s": 2.1, "lifetime_ps": 15, "percent_of_heat": 2.3}, {"branch": 2, "at": "q = (0, 1/7, 1/3)", "equivalent_wavevectors": 6, "frequency_cm-1": 19, "speed_km_per_s": 2.0, "lifetime_ps": 20, "percent_of_heat": 2.2}], "heat_capacity_weighted_anharmonic_linewidth_percent_of_frequency": 4.9, "that_linewidth_without_four_phonon_scattering_percent": 2.7, "cubic_forces_at_classical_thermal_displacements_percent_of_harmonic": 22, "four_phonon_percent_of_heat_carrying_phonons_scattering": 13, "tunnelling_percent_of_conductivity": 16}, "structure": {"cell": {"a": 6.232, "c": 30.254}, "sites": [["Cs", "6c", 0, 0, 0.1279], ["Cs", "6c", 0, 0, 0.2822], ["Na", "6c", 0, 0, 0.4033], ["Cr", "3a", 0, 0, 0], ["Cr", "3b", 0, 0, 0.5], ["F", "18h", 0.142, 0.858, 0.4617], ["F", "18h", 0.1471, 0.8529, 0.0362]], "relaxed_in": "r²SCAN+U (U = 1 eV on Cr)", "starting_structure": "a measured one from the Crystallography Open Database"}, "ground_state": {"method": "r²SCAN+U", "program": "dft", "energy_above_hull_meV_per_atom": 0, "magnetic_order": "ferromagnetic", "kind_of_order_is_decided_in_this_method": false}, "notes_on_the_results": {"notes": ["The conductivity would be 16% higher without four-phonon scattering, and unchanged in the relaxation-time approximation.", "Our own correction for the longest sound waves, which phono3py's mesh samples poorly, gives 11% of the conductivity.", "The grains' walls are taken to scatter every phonon. The conductivity in grains includes 0.20 W/(m K) of tunnelling, which was calculated again with the walls' scattering added to the modes' widths. The values by axis within one grain include tunnelling.", "Tunnelling isn't calculated again for the mean values without four-phonon scattering and with one isotope of each element, but is held at 0.20 W/(m K).", "By the fitted force constants, the lowest optical mode at Γ is 56 cm⁻¹, moving the atoms mostly perpendicular to c, with 75% of its kinetic energy on Cs (40% on Cs1 and 35% on Cs2) and 16% on F; and the lowest mode of the waves that double the cell, at q = (0, 0, 3/2), is 33 cm⁻¹, moving the atoms mostly perpendicular to c, with 61% of its kinetic energy on Cs (56% on Cs2) and 23% on F (21% on F2). Under 40 cm⁻¹ the fit can be off by tens of cm⁻¹, and can hide a weak instability. A mode can be low because its atoms are heavy, so these shares needn't show which atom is held most loosely.", "At 300 K its phonons are strongly damped. Heat then also shifts their frequencies, which is left out, and can change the value by a third or more.", "A separate calculation of its harmonic spectrum, by frozen waves, found no imaginary mode at its own wavevectors.", "The remaining notes are on the crystal's structure and ground state.", "The magnetic order is undecided, since the lowest states are too close to rank with confidence."]}, "run_times": {"this_property": ["Drawing of randomly displaced supercells: 2 s on 4 vCPUs (AMD EPYC).", "r²SCAN+U single point, 74 runs (spin-polarised): from 10 s (60 atoms, 2 k-points) to 78 s (100 atoms, 6 k-points) on 16 vCPUs, summing to 31 min.", "PBEsol+U single point, 2 runs (20 atoms, spin-polarised): 12 s (32 k-points) and 23 s (108 k-points) on 4 vCPUs (AMD EPYC).", "PBEsol+U relaxation (20 atoms, 32 k-points, spin-polarised, 5 steps): 10 s on 16 vCPUs (AMD EPYC).", "PBEsol+U single point with band energies, 2 runs (20 atoms, 108 k-points, spin-polarised): 12 s (bands at 41 k-points) and 12 s (bands at 20 k-points) on 16 vCPUs (AMD EPYC).", "PBEsol+U DFPT permittivity and Born charges with their ground state (20 atoms, 32 k-points, further k-points of its own for the field's response, spin-polarised): 23 s on 16 vCPUs (AMD EPYC).", "phono3py and FourPhonon, phonon Boltzmann transport with three-phonon scattering and randomly sampled four-phonon processes, after a fit of force constants to given forces (20 atoms, 441 three-phonon q-points): 5.2 min on 16 vCPUs (AMD EPYC).", "Together these used 9.9 vCPU-hours."]}}